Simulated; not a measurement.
{"what": "The passage of one Cd atom through monolayer 1H-MoSe₂ with no defect.", "series": ["Metals through monolayer 1H-MoSe₂ with no defect (the metal changes)", "Cd through openings in monolayer 1H-MoSe₂ (the opening changes)", "Cd through sheets with no defect (the sheet changes)"], "method": "Plane-wave PAW DFT in our DFT code, with a smooth cutoff about 450 eV, Gaussian smearing of 0.01 eV, a dipole correction and a search for lower electronic states at each minimum and top. Structures, and every value that names no other method, are from r²SCAN+rVV10 on Γ alone, at its own lattice constant. The values of HSE06+rVV10, rev-vdW-DF2, RPBE are single points at those structures, and not their own minima or saddles. HSE06's rVV10 has our DFT code's own fitted damping. RPBE has no dispersion. Each value under energies includes the change that r²SCAN+rVV10 gave on a Γ-centred 3×3 k-mesh. The periodic cell is neutral, with one guest, and the sheet free-standing, with no substrate, metal film or field. Energies are static, with no zero-point or thermal terms, and with collinear spin and no spin–orbit coupling.", "search": "The learned potential PET-MAD-S 1.6 proposed the structures: it dropped the atom on up to ten spots of each face (or of one, where they're alike) and put it at 16 random places in the sheet, all within 2.5 Å of the cell's middle, and relaxed 6 ways through, of which 1 had its minima relaxed in DFT. The minima and tops given here were then relaxed in r²SCAN+rVV10, with every atom free and the cell fixed, the tops by a climbing elastic band. The atom was also dropped on any of the usual sites that those lacked in r²SCAN+rVV10 itself. The path is the lowest over all those hops, which may be joined through copies by symmetry. Hops that looked far lower than the highest weren't climbed. No path was tried on which the atom stays behind in place of one of the sheet's, so a lower route may exist.", "lab_check": "The barriers are unchecked, as we found no measured one for a metal's passage through a known opening. Against related measurements, mostly on supported sheets or bulk crystals, r²SCAN+rVV10 missed two of our marks. Taking a top under the free atom's energy plus 0.3 eV as passable, it gave 4 of 5 reported outcomes (3 of them inferred with DFT's help), but not the only one that was blocked, Au at bilayer silica. For K on graphene it gave a binding 46% (0.46 eV) stronger, and a height just over 7% lower, than those on graphite, against marks of 25% and 7%. It met our marks on 6 bond lengths in graphene's holes (1.2% off on average; 4 are EXAFS fits of N-doped carbon powders) and on adatoms' sites and magnetism (5 of 6 right, but not Co's site).", "known_errors": "The search can miss a lower path or minimum. A second one, with other random starts and twice the effort, moved 5 of 58 random cases' barriers by over 0.1 eV: one down by 0.4 eV (53%), and four up by 8 to 14%. Another learned potential led DFT to a barrier over 0.1 eV lower in 2 of 27 (by 4 to 5%), and to such a deeper minimum in 1 of 28 (by 7% of its binding). Cells about twice as large moved 10 barriers by 0.05 eV on average (1.5% of their mean, but 45% of the smallest), and their binding energies by up to 7%, though the cases that depend most on the k-mesh weren't among them. In 4 cases VASP, on the same structures, differed by up to 0.02 eV in the barrier (at most 8%) and up to 0.13 eV in the binding energy (29% of that one).", "definitions": "A minimum counts if the guest has pulled none of the sheet's atoms from its place, or else only where no other was found. A landing is the lowest such one that an atom dropped from that side relaxed into, which can lie within the sheet, or at which the proposed paths stopped at over 2.2 Å from the middle on that side, if the way from there has the same top. A barrier is the path's top over that landing, so it leaves out the energy to get away again afterwards. The binding energy is the free atom's and the empty sheet's, less that of the deepest minimum that counts, which needn't lie on the path. A height is over the sheet's middle plane, as that lies about the atom. The solid metal is hcp Cd.", "empty_sheet": {"cell": "Mo27Se54", "unstrained_lattice_constant_A": 3.304, "faces_are_alike": true, "widest_straight_channel_radius_to_the_nuclei_A": 1.91, "cell_moment_muB": {"r²SCAN+rVV10": 0.0, "HSE06+rVV10": 0.0, "rev-vdW-DF2": 0.0, "RPBE": 0.0}, "highest_filled_and_lowest_empty_level_from_the_upper_vacuum_eV": {"r²SCAN+rVV10": [-5.58, -4.01], "HSE06+rVV10": [-5.81, -3.87]}}, "free_atom_moment_muB": {"r²SCAN+rVV10": 0.0, "HSE06+rVV10": 0.0, "rev-vdW-DF2": 0.0, "RPBE": 0.0}, "energies": {"barrier_from_above_eV": {"r²SCAN+rVV10": 5.13, "HSE06+rVV10": 4.71, "rev-vdW-DF2": 5.49, "RPBE": 6.04}, "binding_energy_eV": {"r²SCAN+rVV10": 0.25, "HSE06+rVV10": 0.26, "rev-vdW-DF2": 0.17, "RPBE": -0.16}, "top_over_the_free_atom_eV": {"r²SCAN+rVV10": 4.89, "HSE06+rVV10": 4.45, "rev-vdW-DF2": 5.32, "RPBE": 6.2}, "deepest_minimum_over_the_solid_metal_eV": {"r²SCAN+rVV10": 1.08}, "top_over_the_solid_metal_eV": {"r²SCAN+rVV10": 6.21}}, "agreement": {"barrier_from_above": "The 4 functionals span 1.33 eV (26% of r²SCAN+rVV10's value), and agree on the sign.", "binding_energy": "The 4 functionals span 0.42 eV (168% of r²SCAN+rVV10's value), and differ in sign.", "top_over_the_free_atom": "The 4 functionals span 1.75 eV (36% of r²SCAN+rVV10's value), and agree on the sign."}, "rates": {"about": "log₁₀ of the passages a second of an atom at the upper landing, by Arrhenius's law with an assumed, and not calculated, attempt frequency of 10¹³ per second. It leaves out getting away on the far side, and the atom's leaving by easier ways.", "at_100_C": {"r²SCAN+rVV10": -56.3, "HSE06+rVV10": -50.6, "rev-vdW-DF2": -61.1, "RPBE": -68.6, "spread_in_decades": 18.0}, "at_400_C": {"r²SCAN+rVV10": -25.4, "HSE06+rVV10": -22.3, "rev-vdW-DF2": -28.1, "RPBE": -32.2, "spread_in_decades": 10.0}}, "landing_from_above": {"height_A": 4.53, "nearest_neighbours_A": {"Se": [3.45, 3.46, 3.46]}, "guest_hirshfeld_moment_muB": 0.0, "guest_bader_charge_e": 0.09, "largest_move_of_a_sheet_atom_A": 0.02, "cell_moment_muB": {"r²SCAN+rVV10": 0.0, "HSE06+rVV10": 0.0, "rev-vdW-DF2": 0.0, "RPBE": 0.0}, "highest_filled_and_lowest_empty_level_from_the_upper_vacuum_eV": {"r²SCAN+rVV10": [-5.45, -4.03], "HSE06+rVV10": [-5.6, -3.86]}}, "top_of_the_path": {"height_A": -0.78, "nearest_neighbours_A": {"Se": [2.4, 2.52, 2.65], "Mo": [2.62, 2.75, 3.09]}, "guest_hirshfeld_moment_muB": 0.03, "guest_bader_charge_e": 0.51, "sheet_bonds_opened": ["Mo–Se from 2.53 to 3.80 Å", "Mo–Se from 2.53 to 4.84 Å"], "sheet_bonds_made": ["Mo–Se from 4.16 to 2.65 Å", "Mo–Se from 4.16 to 2.64 Å"], "largest_move_of_a_sheet_atom_A": 1.59, "cell_moment_muB": {"r²SCAN+rVV10": 0.0, "HSE06+rVV10": 2.0, "rev-vdW-DF2": 0.0, "RPBE": 0.0}, "highest_filled_and_lowest_empty_level_from_the_upper_vacuum_eV": {"r²SCAN+rVV10": [-4.91, -4.65], "HSE06+rVV10": [-5.23, -4.47]}, "energy_of_bending_the_sheet_alone_eV": 6.07}, "path": {"about": "From above to below, in r²SCAN+rVV10, without the finer mesh. Energies count from the landing from above, and the images' include the smearing's entropy.", "steps": [{"minimum_eV": 0.0, "height_A": 4.53, "nearest_neighbours_A": {"Se": [3.45, 3.46, 3.46]}}, {"hop": "climbed", "top_eV": 5.11, "images_height_A": [4.56, 4.26, 3.16, 1.55, 0.21, -0.78, -2.57, -3.88, -4.56], "images_eV": [0.01, 0.03, 4.35, 4.77, 5.03, 5.13, 4.37, 0.25, 0.01], "images_cell_moment_muB": [0, 0, 0, 0, 0, 0, 0, 0, 0]}, {"minimum_eV": 0.0, "height_A": -4.53, "nearest_neighbours_A": {"Se": [3.45, 3.46, 3.46]}}]}, "structures": {"about": "Cartesian positions in Å, from r²SCAN+rVV10, of the guest and of 24 of the sheet's atoms about its way.", "cell": [[14.866, 8.583, 0.0], [-14.866, 8.583, 0.0], [0.0, 0.0, 17.0]], "empty": ["Mo 3.30 1.91 0.00", "Mo 0.00 1.91 0.00", "Se 1.65 0.95 1.66", "Se 1.65 0.95 -1.66", "Se 0.00 3.81 1.66", "Se 0.00 3.81 -1.66", "Mo -3.30 -3.81 0.00", "Se -1.65 -4.77 1.66", "Se -1.65 -4.77 -1.66", "Mo 0.00 -3.81 0.00", "Mo -1.65 -0.95 0.00", "Se 0.00 -1.91 1.66", "Se 0.00 -1.91 -1.66", "Mo 1.65 -0.95 0.00", "Se 3.30 -1.91 1.66", "Se 3.30 -1.91 -1.66", "Mo -4.96 -0.95 0.00", "Se -3.30 -1.91 1.66", "Se -3.30 -1.91 -1.66", "Se -4.96 0.95 1.66", "Se -4.96 0.95 -1.66", "Mo -3.30 1.91 0.00", "Se -1.65 0.95 1.66", "Se -1.65 0.95 -1.66"], "landing_from_above": ["Cd -1.66 -0.96 4.54", "Mo 3.31 1.91 0.00", "Mo 0.00 1.91 0.00", "Se 1.66 0.96 1.66", "Se 1.65 0.95 -1.66", "Se 0.00 3.82 1.66", "Se 0.00 3.81 -1.66", "Mo -3.30 -3.82 0.00", "Se -1.65 -4.77 1.66", "Se -1.65 -4.77 -1.66", "Mo 0.00 -3.82 0.00", "Mo -1.65 -0.95 0.02", "Se 0.01 -1.91 1.66", "Se -0.01 -1.90 -1.65", "Mo 1.65 -0.95 0.00", "Se 3.31 -1.91 1.66", "Se 3.30 -1.91 -1.66", "Mo -4.96 -0.95 0.00", "Se -3.31 -1.91 1.67", "Se -3.30 -1.90 -1.65", "Se -4.96 0.96 1.66", "Se -4.96 0.95 -1.66", "Mo -3.31 1.91 0.00", "Se -1.65 0.96 1.66", "Se -1.65 0.95 -1.65"], "top_of_the_path": ["Cd -0.72 -0.82 -0.96", "Mo 3.32 1.89 -0.06", "Mo 0.06 2.03 -0.10", "Se 1.66 0.86 1.49", "Se 1.73 0.99 -1.78", "Se 0.03 3.84 1.65", "Se 0.01 3.95 -1.70", "Mo -3.36 -3.88 -0.01", "Se -1.56 -4.69 1.55", "Se -1.68 -4.78 -1.73", "Mo 0.14 -3.95 -0.22", "Mo -3.06 -0.20 0.05", "Se 0.08 -1.93 1.31", "Se 0.61 -2.34 -2.26", "Mo 1.91 -1.04 -0.22", "Se 3.36 -1.95 1.60", "Se 3.59 -2.01 -1.77", "Mo -5.32 -1.24 0.08", "Se -3.47 -2.02 1.71", "Se -3.52 -1.97 -1.67", "Se -4.86 0.88 1.68", "Se -4.90 0.88 -1.49", "Mo -3.28 2.31 0.07", "Se -1.61 1.12 1.63", "Se -1.79 1.31 -1.77"]}, "run_times": ["relaxation with r²SCAN+rVV10 in our DFT code (3 atoms): 7 s on 8 vCPUs (AMD EPYC).", "starting structures, relaxed by the learned potential PET-MAD-S 1.6 (81 atoms): 41 s on 4 vCPUs (AMD EPYC).", "r²SCAN+rVV10 relaxations in our DFT code, with searches for lower electronic states, 9 runs (81 to 82 atoms): 140 to 1,313 s each on 16 vCPUs (AMD EPYC, Intel Xeon).", "a search for resting places and paths, by the learned potential PET-MAD-S 1.6 (82 atoms): 1,063 s on 8 vCPUs (AMD EPYC).", "r²SCAN+rVV10 climbing elastic band in our DFT code, with a search for lower electronic states at its top (82 atoms): 1,968 s on 16 vCPUs (AMD EPYC 9755).", "single points in our DFT code, with searches for lower electronic states, by r²SCAN+rVV10, rev-vdW-DF2, RPBE, 4 runs (1 to 82 atoms): 18 to 4,293 s each on 16 vCPUs (AMD EPYC, Intel Xeon).", "HSE06+rVV10 single point in our DFT code, started from r²SCAN+rVV10's, with searches for lower electronic states, 3 runs (81 to 82 atoms): 45 to 106 s each on one H100.", "single points in our DFT code, with searches for lower electronic states, by r²SCAN+rVV10 (81 atoms): 2,080 s on 16 vCPUs (Intel Xeon).", "HSE06+rVV10 single point in our DFT code, started from r²SCAN+rVV10's, with searches for lower electronic states (1 atoms): 13 s on one H200.", "r²SCAN+rVV10 relaxation of the solid metal in our DFT code (2 atoms): 8 s on 8 vCPUs (AMD EPYC)."]}